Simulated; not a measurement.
{"formula": "Na6Cl5F", "space_group": "C2/m", "property": "Bader charges", "method": {"name": "r²SCAN, with Bader's analysis of the density", "program": "our DFT code", "known_error": "In our tests on over 100 crystals, our DFT code's and VASP's mean charges of an element differed by 0.01 e in the median, and by about 0.3 e at most, in perchlorates, where our DFT code's match a calculation with all the electrons."}, "notes": ["A Bader charge is not an oxidation state: in a salt it's usually smaller, and in an alloy it also counts how the atoms share the space.", "Our own script averages the atoms' charges, and gives any maximum of the density on a bond between two like atoms of a non-metal or metalloid to those atoms.", "The remaining notes are on the crystal's structure and ground state.", "The gap of a halide in r²SCAN is typically 25 to 35% too narrow, by our tests."], "structure": {"cell": {"a": 6.701, "b": 11.607, "c": 6.678, "beta": 109.54}, "sites": [["Na", "4i", 0.2735, 0, 0.7312], ["Na", "8j", 0.2337, 0.3458, 0.7375], ["Cl", "2a", 0, 0, 0], ["Cl", "4g", 0, 0.3322, 0], ["Cl", "4h", 0, 0.167, 0.5], ["F", "2d", 0, 0.5, 0.5]], "relaxed_in": "r²SCAN", "starting_structure": "a calculated one from the Alexandria database"}, "values": {"mean_charges_e": {"Na": 0.88, "Cl": -0.88, "F": -0.92}, "mean_basin_volumes_Å3": {"Na": 9.0, "Cl": 33.8, "F": 21.7}}, "ground_state": {"method": "r²SCAN", "program": "our DFT code", "energy_above_hull_meV_per_atom": 43, "magnetic_order": "none"}, "run_times": {"this_property": ["Our DFT code, r²SCAN single point with Bader charges (12 atoms, 180 k-points): 29 s on 4 vCPUs (Intel Xeon)."]}}